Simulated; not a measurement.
{"formula": "Li4RhOsO6", "space_group": "C2", "property": "relaxed structure and formation energy", "method": {"name": "r²SCAN", "program": "dft", "known_error": "On oxides and halides in our tests, it missed measured formation enthalpies by 0.07 eV per atom and volumes by 1% on average. Its competing phases and elements may have used any of our builds. Put on one zero, their energies agreed within 0.13 meV per atom in nine of ten, but about one magnetic run in fifty ended in another state."}, "notes": ["A learned potential took the relaxation's first steps, and DFT finished it. No distortion of lower symmetry was looked for, except any that an order of spins or orbitals brings, so the crystal may be unstable against one.", "The values with spin–orbit coupling rest on a further run, with no atom moved and the spins started along c. All the others leave it out.", "The hull is built from a list of measured and predicted phases of these elements, in the same method. Most of those were relaxed by a learned potential and then loosely by DFT, which in a few left the potential's cell as it was.", "In our tests the cohesive energies of 22 transition metals missed by 0.4 eV per atom on average, and a compound carries its elements' errors in proportion.", "A label such as Li1 counts that element's sites, in the structure's order.", "The formation energy is relative to bcc Li, fcc Rh, hcp Os and O₂ molecules.", "Our list of phases has no other structure of this formula, so none was compared.", "Its gap is called direct or indirect in the zone of the magnetic cell, which is twice as large as the crystal's primitive cell and folds its bands.", "With spin–orbit coupling a gap in r²SCAN is usually too narrow, so it needn't be nearer the real one than the gap without.", "The magnetic orders were compared without spin–orbit coupling, which is strong on Os, and can change which is lowest.", "r²SCAN can choose the wrong magnetic order, or give one to a crystal that really has none."], "caution": "Some of these results are doubtful; see the notes after them.", "structure": {"cell": {"a": 5.108, "b": 8.832, "c": 5.101, "beta": 109.56}, "sites": [["Li", "2a", 0, 0, 0], ["Li", "2a", 0, 0.3203, 0], ["Li", "2a", 0, 0.6681, 0], ["Li", "2b", 0, 0.1622, 0.5], ["Rh", "2b", 0, 0.8292, 0.5], ["Os", "2b", 0, 0.496, 0.5], ["O", "4c", 0.2337, 0.6568, 0.7377], ["O", "4c", 0.2407, 0.4925, 0.2669], ["O", "4c", 0.2431, 0.3385, 0.7355]], "relaxed_in": "r²SCAN", "before_relaxation": {"source": "a calculated one from the Open Quantum Materials Database", "space_group": "C2", "cell": {"a": 5.084, "b": 8.791, "c": 5.102, "beta": 109.46}, "sites": [["Li", "2a", 0, 0, 0], ["Li", "2a", 0, 0.3198, 0], ["Li", "2a", 0, 0.6676, 0], ["Li", "2b", 0, 0.1625, 0.5], ["Rh", "2b", 0, 0.8292, 0.5], ["Os", "2b", 0, 0.4959, 0.5], ["O", "4c", 0.2389, 0.6575, 0.7409], ["O", "4c", 0.2417, 0.4941, 0.2616], ["O", "4c", 0.2438, 0.3363, 0.7397]]}}, "values": {"formation_energy_eV_per_atom": -1.685, "energy_above_hull_meV_per_atom": 0, "cohesive_energy_eV_per_atom": 4.76, "band_gap_eV": 1.18, "gap_is_direct": false, "least_direct_gap_eV": 1.24, "density_g_per_cm3": 6.39, "volume_Å3_per_atom": 9.03, "magnetic_order": "antiferromagnetic", "kind_of_order_is_decided_in_this_method": true, "net_moment_μB_per_formula_unit": 0.0, "formation_energy_with_spin_orbit_eV_per_atom": -1.687, "band_gap_with_spin_orbit_eV": 0.89, "dimensions_of_bonding": 3, "is_polar": true, "nearest_neighbours_Å": {"Os–O": 1.98, "Rh–O": 2.05, "Li–O": 2.07}, "neighbours": {"Li1, Li2 and Li3": "6 O at 2.07 to 2.20 Å [LiO₆ octahedron, angles 83 to 97°]", "Li4": "6 O (2 at 2.09 and 4 at 2.10 Å) [LiO₆ octahedron, angles 84 to 94°]", "Rh": "6 O (2 at 2.05 and 4 at 2.06 Å) [RhO₆ octahedron, angles 84 to 93°]", "Os": "6 O (4 at 1.98 and 2 at 1.99 Å) [OsO₆ octahedron]", "O1, O2 and O3": "1 Os at 1.98 to 1.99 Å, 1 Rh at 2.05 to 2.06 Å and 4 Li at 2.07 to 2.20 Å"}, "shortest_distances_of_other_pairs_Å": {"Li–Li": 2.83, "Li–Rh": 2.92, "Rh–Os": 2.94, "Li–Os": 2.94}, "lowest_mixture_of_other_formulas": [{"formula": "Li3OsO4", "space_group": "P-1", "share_of_atoms": 0.667, "formation_energy_eV_per_atom": -1.806, "structure_is_from": "our own calculations"}, {"formula": "LiRhO2", "space_group": "R-3m", "share_of_atoms": 0.333, "formation_energy_eV_per_atom": -1.425, "structure_is_from": "the Materials Project"}], "energy_above_that_mixture_meV_per_atom": -6}, "notes_on_the_results": {"notes": ["Through their 6 O, Li1 to Li3 each share edges with 8 Li, 2 Rh and 2 Os, and corners with 2 Li (Li–O–Li 174 to 175°), 2 Rh and 2 Os. Through its 6 O, Li4 shares edges with 6 Li, 3 Rh and 3 Os, and corners with 6 Li (Li–O–Li 174 to 175°). Through its 6 O, Rh shares edges with 9 Li and 3 Os, and corners with 6 Li. Through its 6 O, Os shares edges with 9 Li and 3 Rh, and corners with 6 Li.", "Without a U, the gap in r²SCAN of a compound with moments on an open d shell can be several times too narrow."]}, "run_times": {"relaxation_and_ground_state": ["The learned potential PET-MAD, first guess at the structure, which DFT may not use (12 atoms): 13 s on 4 vCPUs (AMD EPYC).", "r²SCAN single point, 10 runs: from 10 s (12 atoms, 100 k-points, light settings) to 36 s (24 atoms, 50 k-points, spin-polarised, light settings) on 4 vCPUs (Intel Xeon), summing to 3.6 min.", "r²SCAN single point, 5 runs (spin-polarised): from 11 s (24 atoms, 225 k-points) to 28 s (12 atoms, 450 k-points) on 16 vCPUs, summing to 89 s.", "r²SCAN relaxation (12 atoms, 100 k-points, spin-polarised, 6 steps): 18 s on 16 vCPUs (Intel Xeon).", "r²SCAN single point with band energies, 4 runs (24 atoms, spin-polarised): from 9 s (32 k-points, bands at 13 k-points) to 68 s (225 k-points, bands at 80 k-points) on 16 vCPUs, summing to 2.2 min.", "r²SCAN+SOC single point with band energies, 2 runs (24 atoms, 32 k-points): 9 s (bands at 13 k-points) and 26 s (with a search for the band edges over many further k-points) on 16 vCPUs.", "Together these used 89 vCPU-minutes."]}}